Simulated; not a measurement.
{"formula": "CsBa2Ti2F11", "space_group": "I-4m2", "property": "Bader charges", "method": {"name": "r²SCAN+U (U = 1.4 eV on Ti), with Bader's analysis of the density", "program": "our DFT code", "known_error": "In our tests on over 100 crystals, our DFT code's and VASP's mean charges of an element differed by 0.01 e in the median, and by about 0.3 e at most, in perchlorates, where our DFT code's match a calculation with all the electrons."}, "notes": ["A Bader charge is not an oxidation state: in a salt it's usually smaller, and in an alloy it also counts how the atoms share the space.", "Our own script averages the atoms' charges, and gives any maximum of the density on a bond between two like atoms of a non-metal or metalloid to those atoms.", "The remaining notes are on the crystal's structure and ground state.", "In our tests on five chlorides and bromides, the gap in r²SCAN with a U was up to 1.5 eV too narrow. We have tested no fluoride, whose gap may be several eV too narrow.", "r²SCAN+U can choose the wrong magnetic order, or give one to a crystal that really has none.", "A U can give moments to a compound with one d electron that really has none, as it does the metal SrVO₃, and VO₂, whose ions really pair.", "With a U, an order of the d orbitals can distort a crystal far more than it really does."], "caution": "The crystal's structure or ground state is in some doubt; see the notes after the results.", "values": {"mean_charges_e": {"Cs": 0.95, "Ba": 1.74, "Ti": 2.18, "F": -0.8}, "mean_basin_volumes_Å3": {"Cs": 37.5, "Ba": 23.0, "Ti": 8.0, "F": 15.5}}, "structure": {"cell": {"a": 5.967, "c": 16.048}, "sites": [["Cs", "2a", 0, 0, 0], ["Ba", "2c", 0, 0.5, 0.25], ["Ba", "2d", 0, 0.5, 0.75], ["Ti", "4e", 0, 0, 0.3762], ["F", "2b", 0, 0, 0.5], ["F", "4e", 0, 0, 0.2515], ["F", "16j", 0.2276, 0.2343, 0.3642]], "relaxed_in": "r²SCAN+U (U = 1.4 eV on Ti)", "starting_structure": "a calculated one, made by putting other elements into a structure from the Materials Project or the Crystallography Open Database and relaxing it with the learned potential PET-OMat"}, "ground_state": {"method": "r²SCAN+U", "program": "our DFT code", "energy_above_hull_meV_per_atom": 13, "magnetic_order": "ferromagnetic", "kind_of_order_is_decided_in_this_method": false}, "notes_on_the_results": {"notes": ["The basins leave out 6% of the cell, where the density is under 0.001 electrons per bohr³.", "The remaining notes are on the crystal's structure and ground state.", "The crystal's structure is within 0.1 Å of space group I4/mmm.", "The crystal's relaxation began in space group I4/mmm with 16 atoms in the primitive cell, and didn't keep that symmetry.", "The magnetic order is undecided, since the lowest states are too close to rank with confidence."]}, "run_times": {"this_property": ["Our DFT code, r²SCAN+U single point with Bader charges (16 atoms, 200 k-points, spin-polarised): 37 s on 16 vCPUs (Intel Xeon)."]}}